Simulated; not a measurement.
{"title": "A matched pair for the selective deposition of HfO₂: Hf(NMe₂)₄, with pyridine as the inhibitor, on W(110) and on Ta₂O₅", "precursor": "Hf(NMe₂)₄ [tetrakis(dimethylamido)hafnium]", "inhibitor": "pyridine", "co-reactant": "H₂O [water]", "series": ["Selective deposition: Hf(NMe₂)₄ [tetrakis(dimethylamido)hafnium], after each inhibitor, on two surfaces. The first is bare W(110), and the second is amorphous Ta₂O₅ with 4.7 OH per nm²", "Selective deposition: Hf(NMe₂)₄ [tetrakis(dimethylamido)hafnium], after pyridine, on two surfaces. The first is bare W(110), and the second is each member in turn"], "method": "Plane-wave PAW DFT, on periodic slabs. Learned potentials quenched any glass and proposed the poses and paths, and r²SCAN+rVV10 refined the lowest, so it gives the structures, bond lengths and charges. The other functionals' energies are single points on those structures, with hybrids only where the slab has a gap. A lower pose or path may exist, and only a few sorts of first reaction were searched. On a layer those were up to three sorts at what is left of the surface, and one attack on the inhibitor.", "known_errors": "Such calculations failed our test of whether they predict a measured selectivity. A kinetic rule, which we fixed beforehand, turned their energies into a call of growth on one surface, on the other, or with no selectivity. It was right for 22 of 50 published cases (44%), where always saying “no selectivity” is right for 25. Of the 25 selective cases it got 6 and had 3 backwards, and it called 9 of the other 25 selective. Where all the functionals agreed it was right for 19 of 38. On 24 further cases it got 11, as does that same guess. This tests the slabs, the energies and that rule together, and says nothing of any one energy's accuracy. The simpler comparisons of rates that are given here weren't tested themselves, and neither they nor the methods' agreement should be read as a forecast of whether or where a film grows. Each surface is one small, ideal patch, which is taken to stay as it is. A rate is that of the most reactive site that was found, however scarce, so a face with few such sites can seem as reactive as one with many. Steps, grain boundaries, dirt, later reactions, the precursor's decomposition in the gas and the growth of nuclei are left out, so a ratio of first steps' rates isn't a film's selectivity. This method's transition states missed our check against measurements: r²SCAN+rVV10 put 18 of 19, mostly of small molecules on silicon and metals, lower against the gas than experiments do, and was off by 0.38 eV on average (76% of their mean size, or 3.7 decades in a rate at 250 °C), and rev-vdW-DF2 by 0.30 eV (59%). A second check judged r²SCAN+rVV10's mean errors by pass marks that we fixed beforehand. Its measurements are mostly of small molecules, and its desorptions mostly of weakly bound ones, near 200 K. The 55 free-energy barriers to desorption from metals were 22% off, mostly too high, which passes, but is no better than guessing one value for all (rev-vdW-DF2 was 30% off, mostly too low, and misses). Without Au and Ag r²SCAN+rVV10's error is 32%, which would miss. The 31 on bare oxides and graphite were 18% off, which passes (rev-vdW-DF2 was 29% off, and misses). The 20 prefactors of desorption were 1.5 decades off, mostly too high, which only just passes, but is no better than guessing one value for all. The 16 free-energy barriers to a first reaction on metals were 26% off, mostly too low, which misses (rev-vdW-DF2 was 26% off, mostly too low, and misses). The 14 free-energy barriers to a layer's decomposition on metals were 51% off, mostly too high, which misses, and is no better than guessing one value for all (rev-vdW-DF2 was 50% off, and misses). The worst was four times too high, in a perfect layer that left its fragments no free site, and 3 more layers gave no value. The 10 chances that a precursor reacts at a collision were 4.2 decades off, too high in 8, which misses, and is no better than guessing one value for all (rev-vdW-DF2 was 4.0 decades off, too high in 8, and misses). About half of those references are our estimates from the dose that saturates a face, whereas the calculation is for its best site. The 12 chances that H₂ or CH₄ reacts at a collision with a metal were 1.6 decades off, too high in 12, which passes (rev-vdW-DF2 was 1.0 decades off, too high in 10, and passes). The 43 full layers' densities were 27% off, which misses. On metals the outcome was right for 42 of 43 molecules that react on heating, and 18 of 27 that leave whole, which misses. Another 5 of its slowest cases hadn't ended. No rate was checked for a precursor of Mo, Ru or Hf, on a native oxide, or for any precursor on a layer. The Ta₂O₅ slab isn't in its lowest form. The values here count from the slab as it was prepared, unless they say otherwise.", "definitions": "Energies are electronic ones, in eV, with no zero-point term. A binding energy, a top and a reaction energy count from the surface and the molecule apart, and are negative where they lie lower. A reaction's top is its highest saddle, or what stands in for one, and its products may lie higher still. Its barrier is that top above the whole molecule's bound state, as it's given. No barrier was searched between that state and the gas or a path's start, so the desorption barrier is taken as the binding's size. A reaction's values are those of the site where its path was followed, and its product may lie lower at another. A table of the fastest reaction's rates takes each method's own fastest at each temperature. But on a layer each reaction's way in from the gas was followed too, and gives the top where it's the harder step. A layer's loss counts from the intact layer, with any co-reactant apart. It's that of one of the better-held molecules, so a weaker one may go sooner, and the last ones later. A method that has no value for it is given r²SCAN+rVV10's in the fates. Those and the uptakes are a freshly dosed layer's, before any co-reactant. A star marks what is bound to the surface, and ·H a molecule or ligand that has taken up a hydrogen.", "rates": {"about": "Rates are by transition-state theory, from each named method's energies on r²SCAN+rVV10's structures, with a value for each temperature. The spread is the range of the methods' logarithms. rev-vdW-DF2 and optB88-vdW are close kin, so their agreement shows little. Gases are ideal, with their translation, rigid rotation, symmetry number and spin. Calculated vibrations are r²SCAN+rVV10's harmonic ones, of the whole molecule and of the surface's light atoms that it engages. A small imaginary one counts as real, and any under 50 cm⁻¹ is raised to that. Estimated vibrations come from a rule of ours, which turns a gas's rigid motions into soft vibrations and is fitted to calculated ones, so their prefactors are only typical ones. On 919 calculated states, most of them outside that fit, it misses the free energy's thermal part by 12% on average (about 13-fold in a rate at 280 °C), and by far more with bulky ligands, so it's shifted to match a like calculated state where there is one. For a bulky precursor that is bonded or reacting on an insulator's layer, that shift instead comes from fits of ours to how tightly its structure is held, made on about 4,000 calculated states. With each face left out in turn, they miss those states' thermal part by 5% on average (about threefold in a rate at 250 °C). They're less sure in the most crowded states, and at a top that is no saddle. On a conductor's layer the same fits are used, and are less sure, since they were made on insulators. They're corrected there by half of their mean miss on the clean face, for that precursor or else for others. Every site is taken to cover 0.2 nm², to match the calculated one, to ignore its neighbours and to trap each molecule that strikes it while it's empty. Desorption follows from that by detailed balance. “At once” marks a constant over kT/h, about 10¹³ s⁻¹, where this theory fails and no spread is given. A reaction's rate is how fast an unreacted site is converted for good, if that were its only reaction. A product can fall back until its by-product leaves, or until a further step uses it up, which is assumed to take a second. Only the time that a site spends unreacted is counted, so a rate can exceed that step's. A reaction with no barrier, whose product lies below the bound molecule, is taken straight from the gas, with no wait as that molecule, so its rate is an upper limit. A layer's group that leaves as a molecule counts as lost only once it's in the gas. An H atom that splits off an arriving molecule on a metal is assumed not to return. The rate includes the wait for a molecule, so it can't exceed the collisions, and methods that all reach that limit may still differ on the barrier. Tunnelling, other conformers and a weakly bound molecule's free gliding are left out, so the spread isn't the whole error. These are single steps on an ideal face, and not rates of growth.", "celsius": [150, 250, 350], "pressures_Pa": {"inhibitor": 100, "co-reactant": 100}}, "surfaces": {"W(110)": {"is": "bare W(110)", "work_function_eV": {"r²SCAN+rVV10": 4.99}}, "Ta₂O₅": {"is": "amorphous Ta₂O₅ with 4.7 OH per nm²", "note": "This is one patch of 1.3 nm² of one glass, whose sites differ from each other and from other patches'.", "slab's_band_edges_from_the_vacuum_eV": {"r²SCAN+rVV10": {"highest_filled": -6.63, "lowest_empty": -2.87}, "HSE06-D3(BJ)": {"highest_filled": -7.41, "lowest_empty": -2.54}}}}, "precursor_on_the_clean_surfaces": {"W(110)": {"cell": "1.13 nm², 64 atoms before the gas, 3×3 k-points and 510 eV", "whole_molecule": {"held_by": "3 bonds between its Hf and the face's W and 3 bonds between its N and the face's W", "shortest_distances_Å": {"its Hf to the face's W": 2.97, "its N to the face's W": 2.3}, "its_most_stretched_bond": "Hf–N, by 7%", "bader_charge_of_the_bound_molecule_e": -0.37, "binding_energy_eV": {"r²SCAN+rVV10": -4.02, "rev-vdW-DF2": -3.41, "optB88-vdW": -3.36, "spread": "0.66 eV (16%)"}, "vibrations": "calculated", "desorption": {"log10_prefactor_per_second_at_250_C": 23.8, "log10_rate_constant_per_second": {"r²SCAN+rVV10": [-23.7, -14.6, -8.5], "rev-vdW-DF2": [-16.6, -8.8, -3.6], "optB88-vdW": [-15.9, -8.3, -3.2], "spread": [7.8, 6.3, 5.3]}}}, "fastest_reaction_by_r²SCAN+rVV10_at_250_C": {"equation": "Hf(NMe₂)₄ → C₈H₂₃HfN₄* + H*, by C–H scission", "sort": "scission of one of its C–H bonds", "lengths_at_its_top_Å": {"C–H, parting": 1.48}, "bader_charge_of_the_gas's_atoms_at_its_end_e": -1.24, "barrier_eV": {"r²SCAN+rVV10": 0.4, "rev-vdW-DF2": 0.37, "optB88-vdW": 0.44, "spread": "0.07 eV (18%)"}, "top_eV": {"r²SCAN+rVV10": -3.62, "rev-vdW-DF2": -3.04, "optB88-vdW": -2.92, "spread": "0.70 eV (19%)"}, "vibrations": "calculated", "log10_prefactor_per_second_at_250_C": 13.2}, "log10_rate_of_the_fastest_reaction_per_site_per_second": {"r²SCAN+rVV10": [4.1, 4.1, 4.0], "rev-vdW-DF2": [4.1, 4.1, 4.0], "optB88-vdW": [4.1, 4.1, 4.0], "spread": [0.0, 0.0, 0.0]}, "other_reactions": [{"equation": "Hf(NMe₂)₄ → Hf(NMe₂)₃* + NMe₂*", "doubts": ["Some of these results are doubtful; see the notes after them."], "r²SCAN+rVV10": {"top_eV": -3.58}, "notes_on_the_results": {"doubts": ["At 250 °C its product mostly falls back.", "One of its bonds parts where no saddle was located, so its saddle is that of another stage."]}}]}, "Ta₂O₅": {"cell": "1.27 nm², 102 atoms before the gas, 1×1 k-points and 540 eV", "whole_molecule": {"held_by": "1 bond between its N and the face's Ta, 1 bond between its Hf and the face's O and 1 hydrogen bond between its N and the face's H", "shortest_distances_Å": {"its N to the face's Ta": 2.14, "its Hf to the face's O": 2.17, "its N to the face's H": 1.75}, "its_most_stretched_bond": "Hf–N, by 15%", "bader_charge_of_the_bound_molecule_e": 0.25, "binding_energy_eV": {"r²SCAN+rVV10": -2.21, "rev-vdW-DF2": -1.83, "optB88-vdW": -2.18, "HSE06-D3(BJ)": -2.17, "ωB97M-V": -2.3, "spread": "0.47 eV (21%)"}, "vibrations": "calculated", "desorption": {"log10_prefactor_per_second_at_250_C": 22.9, "log10_rate_constant_per_second": {"r²SCAN+rVV10": [-1.7, 3.0, 6.2], "rev-vdW-DF2": [2.8, 6.7, 9.2], "optB88-vdW": [-1.3, 3.3, 6.5], "HSE06-D3(BJ)": [-1.3, 3.3, 6.5], "ωB97M-V": [-2.8, 2.1, 5.4], "spread": [5.6, 4.6, 3.8]}}}, "fastest_reaction_by_r²SCAN+rVV10_at_250_C": {"equation": "O–H* + Hf(NMe₂)₄ → O–Hf(NMe₂)₃* + HNMe₂", "doubts": ["Some of these results are doubtful; see the notes after them."], "sort": "exchange of its NMe₂ with the face's O–H", "desorption_barrier_of_the_by_product_eV": {"r²SCAN+rVV10": 0.85, "rev-vdW-DF2": 0.75, "optB88-vdW": 0.87, "HSE06-D3(BJ)": 0.8, "ωB97M-V": 0.88, "spread": "0.13 eV (15%)"}, "vibrations": "calculated and estimated", "notes_on_the_results": {"doubts": ["No barrier was found on the path to its product, so its rate is an upper limit."]}}, "log10_rate_of_the_fastest_reaction_per_site_per_second": {"r²SCAN+rVV10": [4.1, 4.1, 4.0], "rev-vdW-DF2": [4.1, 4.1, 4.0], "optB88-vdW": [4.1, 4.1, 4.0], "HSE06-D3(BJ)": [4.1, 4.1, 4.0], "ωB97M-V": [4.1, 4.1, 4.0], "spread": [0.0, 0.0, 0.0]}, "other_reactions": [{"equation": "Hf(NMe₂)₄ → HfC₈H₂₄N₄(H₂)*, with what it took from the face in brackets", "notes_on_the_results": {"doubts": ["No barrier was found."]}}, {"equation": "Hf(NMe₂)₄ → Hf(NMe₂)₃* + NMe₂*", "doubts": ["Some of these results are doubtful; see the notes after them."], "notes_on_the_results": {"doubts": ["At 250 °C its product mostly falls back.", "On its path the molecule comes near its periodic image, so the values include that contact.", "Its reaction energy is that of a lower form of the product, to which no way was calculated."]}}]}}, "inhibitor_on_the_clean_surfaces": {"W(110)": {"cell": "1.13 nm², 64 atoms before the gas, 3×3 k-points and 510 eV", "whole_molecule": {"held_by": "1 bond between its N and the face's W and 9 bonds between its C and the face's W", "shortest_distances_Å": {"its N to the face's W": 2.08, "its C to the face's W": 2.19}, "its_most_stretched_bond": "N–C, by 6%", "bader_charge_of_the_bound_molecule_e": -1.25, "binding_energy_eV": {"r²SCAN+rVV10": -3.34, "rev-vdW-DF2": -2.88, "optB88-vdW": -2.62, "spread": "0.72 eV (22%)"}, "vibrations": "calculated", "desorption": {"log10_prefactor_per_second_at_250_C": 18.5, "log10_rate_constant_per_second": {"r²SCAN+rVV10": [-21.6, -13.9, -8.7], "rev-vdW-DF2": [-16.1, -9.5, -5.0], "optB88-vdW": [-12.9, -6.9, -2.9], "spread": [8.7, 7.0]}}}, "fastest_reaction_by_r²SCAN+rVV10_at_250_C": {"equation": "pyridine → C₅H₄N* + H*, by C–H scission", "doubts": ["Some of these results are doubtful; see the notes after them."], "sort": "scission of one of its C–H bonds", "lengths_at_its_top_Å": {"C–H, parting": 1.65}, "bader_charge_of_the_gas's_atoms_at_its_end_e": -1.91, "barrier_eV": {"r²SCAN+rVV10": 0.79, "rev-vdW-DF2": 0.72, "optB88-vdW": 0.75, "spread": "0.07 eV (9%)"}, "top_eV": {"r²SCAN+rVV10": -2.56, "rev-vdW-DF2": -2.16, "optB88-vdW": -1.87, "spread": "0.69 eV (27%)"}, "reaction_energy_eV": {"r²SCAN+rVV10": -3.61, "rev-vdW-DF2": -3.11, "optB88-vdW": -2.83, "spread": "0.78 eV (22%)"}, "vibrations": "calculated", "log10_prefactor_per_second_at_250_C": 13.5, "notes_on_the_results": {"doubts": ["By r²SCAN+rVV10 at 250 °C its H could return within a second, so its rate holds only if that H is carried off."]}}, "log10_rate_of_the_fastest_reaction_per_site_per_second": {"r²SCAN+rVV10": [5.2, 5.4, 5.4], "rev-vdW-DF2": [5.4, 5.4, 5.4], "optB88-vdW": [5.3, 5.4, 5.4], "spread": [0.2, 0.0, 0.0]}}, "Ta₂O₅": {"cell": "1.27 nm², 102 atoms before the gas, 1×1 k-points and 540 eV", "whole_molecule": {"held_by": "1 bond between its N and the face's Ta", "shortest_distances_Å": {"its N to the face's Ta": 2.38}, "bader_charge_of_the_bound_molecule_e": 0.11, "binding_energy_eV": {"r²SCAN+rVV10": -1.45, "rev-vdW-DF2": -1.31, "optB88-vdW": -1.52, "HSE06-D3(BJ)": -1.55, "ωB97M-V": -1.52, "spread": "0.24 eV (17%)"}, "vibrations": "calculated", "desorption": {"log10_prefactor_per_second_at_250_C": 17.0, "log10_rate_constant_per_second": {"r²SCAN+rVV10": [1.3, 4.4, 6.4], "rev-vdW-DF2": [2.9, 5.6, 7.5], "optB88-vdW": [0.5, 3.7], "HSE06-D3(BJ)": [0.1, 3.4, 5.5], "ωB97M-V": [0.5, 3.7]}}}, "fastest_reaction_by_r²SCAN+rVV10_at_250_C": {"equation": "pyridine → C₅H₅N(H)*, with what it took from the face in brackets", "doubts": ["Some of these results are doubtful; see the notes after them."], "sort": "a reaction in which the face's O–H bond parts", "lengths_at_its_top_Å": {"O–H, parting": 1.06, "N–H, forming": 1.49}, "bader_charge_of_the_gas's_atoms_at_its_end_e": 0.27, "barrier_eV": {"r²SCAN+rVV10": 0.28, "rev-vdW-DF2": 0.2, "optB88-vdW": 0.26, "HSE06-D3(BJ)": 0.27, "ωB97M-V": 0.42, "spread": "0.22 eV (79%)"}, "top_eV": {"r²SCAN+rVV10": -1.17, "rev-vdW-DF2": -1.11, "optB88-vdW": -1.25, "HSE06-D3(BJ)": -1.28, "ωB97M-V": -1.09, "spread": "0.19 eV (16%)"}, "reaction_energy_eV": {"r²SCAN+rVV10": -1.2, "rev-vdW-DF2": -1.16, "optB88-vdW": -1.3, "HSE06-D3(BJ)": -1.3, "ωB97M-V": -1.12, "spread": "0.18 eV (15%)"}, "vibrations": "calculated and estimated", "log10_prefactor_per_second_at_250_C": 12.4, "notes_on_the_results": {"doubts": ["A constrained structure stands in for its transition state, so its rate is rough. By r²SCAN+rVV10 at 250 °C its product mostly falls back, so its rate rests on the assumed further step, and would be higher if that is quicker."]}}, "log10_rate_of_the_fastest_reaction_per_site_per_second": {"r²SCAN+rVV10": [-3.3, -2.9, -3.5], "rev-vdW-DF2": [-2.3, -2.4, -3.8], "optB88-vdW": [-2.9, -2.5, -2.8], "HSE06-D3(BJ)": [-3.4, -2.9, -2.9], "ωB97M-V": [-5.1, -4.2, -4.3], "spread": [2.8, 1.8, 1.5]}}}, "inhibitor_layers": {"W(110)": {"form": "a layer of C₅H₄N from pyridine, held by N–W and C–W bonds (pyridine → C₅H₄N* + ½ H₂)", "molecules_in_the_cell": 7, "molecules_per_nm2": 4.7, "height_Å": 5.1, "bonds_to_the_face": {"N–W": {"for_each_molecule": 1.6, "mean_Å": 2.21}, "C–W": {"for_each_molecule": 2.1, "mean_Å": 2.31}}, "share_of_the_face_hidden_from_above": 0.95, "widest_opening_from_above_Å": 1.1, "widest_opening_with_one_missing_Å": 2.1, "energy_of_adding_the_first_eV": {"r²SCAN+rVV10": -2.52, "rev-vdW-DF2": -2.24, "optB88-vdW": -2.05, "spread": "0.47 eV (19%)"}, "loss_by_H₂O": {"equation": "C₅H₄N* + H₂O → pyridine + OH*", "doubts": ["Some of these results are doubtful; see the notes after them."], "reaction_energy_with_the_by_product_in_the_gas_eV": {"r²SCAN+rVV10": 0.37, "rev-vdW-DF2": 0.43, "optB88-vdW": 0.53, "spread": "0.16 eV (43%)"}, "vibrations": "calculated", "notes_on_the_results": {"doubts": ["Its path passes through a minimum at -1.53 eV in r²SCAN+rVV10, and its rate includes the wait there, with another state's vibrations standing in for that minimum's.", "The layer is crowded, in that its weakest molecule gains 1.6 eV less than a lone one in r²SCAN+rVV10. Any one molecule's loss can relieve that, so a fast loss may only thin the layer."]}}}, "Ta₂O₅": {"form": "a layer of whole pyridine molecules (pyridine → pyridine*)", "doubts": ["Some of these results are doubtful; see the notes after them."], "molecules_in_the_cell": 2, "molecules_per_nm2": 1.6, "height_Å": 2.5, "bonds_to_the_face": {"N–Ta": {"for_each_molecule": 1.0, "mean_Å": 2.4}}, "share_of_the_face_hidden_from_above": 0.41, "widest_opening_from_above_Å": 5.4, "widest_opening_with_one_missing_Å": 9.5, "face's_protons_left_in_the_cell": {"O–H": 6}, "energy_of_adding_the_first_eV": {"r²SCAN+rVV10": -1.49, "rev-vdW-DF2": -1.39, "optB88-vdW": -1.6, "HSE06-D3(BJ)": -1.55, "ωB97M-V": -1.54, "spread": "0.21 eV (14%)"}, "notes_on_the_results": {"doubts": ["The layer that we call full hides 41% of the face, not counting the face's own groups, and has an opening 5.4 Å wide. One more molecule can be added, and only our criterion on its energy stops the layer there."]}}}, "precursor_on_a_full_layer": {"W(110)": {"cell": "1.48 nm², with 154 atoms in the slab and its layer, 2×2 k-points and a cutoff of 510 eV", "whole_molecule": {"held_by": "no bond or hydrogen bond, going by distances", "shortest_distances_Å": {"its H to an inhibitor's H": 2.14}, "height_of_its_Hf_above_the_undisturbed_layer's_highest_heavy_atom_Å": 3.8, "bader_charge_of_the_bound_molecule_e": 0.01, "binding_energy_eV": {"r²SCAN+rVV10": -0.69, "rev-vdW-DF2": -0.58, "optB88-vdW": -0.85, "spread": "0.27 eV (39%)"}, "vibrations": "estimated", "desorption": {"log10_rate_constant_per_second": {"r²SCAN+rVV10": [12.2, "at once", "at once"], "rev-vdW-DF2": ["at once", "at once", "at once"], "optB88-vdW": [10.4, 12.0, "at once"]}}}, "fastest_reaction_by_r²SCAN+rVV10_at_250_C": {"equation": "Hf(NMe₂)₄ → C₈H₂₃HfN₄* + H*, by C–H scission", "doubts": ["Some of these results are doubtful; see the notes after them."], "sort": "scission of one of its C–H bonds", "lengths_at_its_top_Å": {"C–H, parting": 1.66}, "barrier_eV": {"r²SCAN+rVV10": 2.18, "rev-vdW-DF2": 2.34, "optB88-vdW": 2.39, "spread": "0.21 eV (10%)"}, "top_eV": {"r²SCAN+rVV10": 1.49, "rev-vdW-DF2": 1.77, "optB88-vdW": 1.54, "spread": "0.28 eV (19%)"}, "reaction_energy_eV": {"r²SCAN+rVV10": 0.72, "rev-vdW-DF2": 0.92, "optB88-vdW": 0.67, "spread": "0.25 eV (35%)"}, "vibrations": "estimated", "log10_prefactor_per_second_at_250_C": 9.1, "notes_on_the_results": {"doubts": ["By r²SCAN+rVV10 at 250 °C its H could return within a second, so its rate holds only if that H is carried off.", "The search moved inhibitors by up to 1.6 Å across the face, and the energies include that. No barrier to those moves was calculated, so the layer may block more than this shows."]}}, "log10_rate_of_the_fastest_reaction_per_site_per_second": {"r²SCAN+rVV10": [-22.7, -19.6, -17.4], "rev-vdW-DF2": [-26.0, -22.3, -19.6], "optB88-vdW": [-23.4, -20.1, -17.8], "spread": [3.3, 2.7, 2.2]}, "other_reactions": [{"equation": "Hf(NMe₂)₄ → Hf(NMe₂)₃* + NMe₂*", "doubts": ["Its way in between the inhibitors wasn't followed all the way from the gas, and may have a higher point.", "Some of these results are doubtful; see the notes after them."], "r²SCAN+rVV10": {"top_eV": 2.4, "reaction_energy_eV": 1.28}, "notes_on_the_results": {"doubts": ["Its saddle wasn't followed down to the reactants and the products.", "The search moved inhibitors by up to 2.4 Å across the face, and the energies include that. No barrier to those moves was calculated, so the layer may block more than this shows."]}}]}, "Ta₂O₅": "It wasn't calculated, since this layer isn't shown to stay at any of these temperatures, by any of the methods."}, "precursor_on_a_layer_with_one_molecule_missing": {"W(110)": {"cell": "1.48 nm², with 144 atoms in the slab and its layer, 2×2 k-points and a cutoff of 510 eV", "doubts": ["Some of these results are doubtful; see the notes after them."], "whole_molecule": {"held_by": "no bond or hydrogen bond, going by distances", "shortest_distances_Å": {"its H to an inhibitor's H": 2.19}, "height_of_its_Hf_above_the_undisturbed_layer's_highest_heavy_atom_Å": 2.6, "bader_charge_of_the_bound_molecule_e": 0.0, "binding_energy_eV": {"r²SCAN+rVV10": -0.77, "rev-vdW-DF2": -0.63, "optB88-vdW": -0.97, "spread": "0.34 eV (44%)"}, "vibrations": "estimated", "desorption": {"log10_prefactor_per_second_at_250_C": 19.1, "log10_rate_constant_per_second": {"r²SCAN+rVV10": [11.2, 12.7, "at once"], "rev-vdW-DF2": [12.9, "at once", "at once"], "optB88-vdW": [8.9, 10.9, 12.2], "spread": [4.0, null, null]}}}, "fastest_reaction_by_r²SCAN+rVV10_at_250_C": {"equation": "Hf(NMe₂)₄ → C₈H₂₃HfN₄* + H*, by C–H scission", "doubts": ["Some of these results are doubtful; see the notes after them."], "sort": "scission of one of its C–H bonds", "lengths_at_its_top_Å": {"C–H, parting": 1.66}, "vibrations": "estimated", "notes_on_the_results": {"doubts": ["By r²SCAN+rVV10 at 250 °C its H could return within a second, so its rate holds only if that H is carried off.", "The search moved inhibitors by up to 3.1 Å across the face, and the energies include that. No barrier to those moves was calculated, so the layer may block more than this shows."]}}, "other_reactions": [{"equation": "Hf(NMe₂)₄ → Hf(NMe₂)₃* + NMe₂*", "doubts": ["Some of these results are doubtful; see the notes after them."], "notes_on_the_results": {"doubts": ["The search took the layer to a lower form. Relaxed alone in r²SCAN+rVV10, it lies 0.18 eV lower for the reaction's top, and that energy counts from it. No barrier to the layer's change was calculated.", "The search moved inhibitors by up to 2.2 Å across the face, and the energies include that. No barrier to those moves was calculated, so the layer may block more than this shows."]}}], "notes_on_the_results": {"doubts": ["The search took the layer to a lower form. Relaxed alone in r²SCAN+rVV10, it lies 0.38 eV lower for the bound precursor, and that energy counts from it. No barrier to the layer's change was calculated."]}}, "Ta₂O₅": "It wasn't calculated, since this layer isn't shown to stay at any of these temperatures, by any of the methods."}, "comparison": {"about": "These are calculated steps on ideal slabs, and no forecast of whether or where a film grows, even where the methods agree. A rule that we built on such steps called 22 of 50 published cases of selective deposition rightly (44%), where always saying “no selectivity” gets 25. What follows comes from the same states as the rates above. The precursor's uptake is how often an empty site gains it for at least a second. Where the bound molecule stays that long, every collision is assumed to count, less any that a calculated saddle before that state turns back. Otherwise it's the collisions times the chance of its likeliest reaction that leaves its central atom there. It has a range where a product can fall back or carry that atom off, or where the whole molecule, if it ignored its neighbours, would fill most sites but leaves within a second, as the further step that uses that state up takes a second or no time. Where r²SCAN+rVV10 has a by-product leave within that second, its calculated exit is the further step, and gives no range. By our own criterion the inhibitor stays where a lone molecule takes the layer's form within 100 s at 100 Pa, and then can't return to the gas within a second. A form that loses an H to a metal, or an acidic one to a bare metallic nitride's N or a metal's adsorbed O (whose hop to the metal is assumed), stays instead unless it's over 0.2 eV uphill in free energy, with that H adsorbed or gone as H₂ at 0.1 Pa, and always where we lack the H's energy. The layer is then taken to be complete, unless heat removes one of its molecules, or takes one over the top of a scission on a metal (other than a β hydrogen's), within a second, which may only thin it, and the precursor then has no rate. Nor has it where a form that wouldn't last crosses such a top, or loses one of two fragments other than H, sooner than it returns to the gas. Otherwise, where no form stays the surface is taken to be clean, though a few molecules may still break there, and where only another form does, whose layer wasn't calculated, the precursor has no rate. A layer is full by our own cut-off on what a further molecule gains, and a missing molecule's site is as it was before the inhibitor came. Further bonds, cross-links and reactions of a molecule's leftover ligands are left out, and only a few sorts of loss were searched. A form that has given off a by-product is assumed not to return, though on a hydroxylated oxide it might, by taking a neighbouring OH's proton.", "the_inhibitor's_fate": {"W(110)": {"note": "These leave out its decomposition, which has no calculated rate.", "r²SCAN+rVV10": ["stays unless it decomposes", "stays unless it decomposes", "stays unless it decomposes"], "rev-vdW-DF2": ["stays unless it decomposes", "stays unless it decomposes", "stays unless it decomposes"], "optB88-vdW": ["stays unless it decomposes", "stays unless it decomposes", "stays unless it decomposes"]}, "Ta₂O₅": {"r²SCAN+rVV10": ["doesn't stay", "doesn't stay", "doesn't stay"], "rev-vdW-DF2": ["doesn't stay", "doesn't stay", "doesn't stay"], "optB88-vdW": ["doesn't stay", "doesn't stay", "doesn't stay"], "HSE06-D3(BJ)": ["doesn't stay", "doesn't stay", "doesn't stay"], "ωB97M-V": ["doesn't stay", "doesn't stay", "doesn't stay"]}}, "log10_of_the_precursor's_uptake_on_W(110)_over_that_on_Ta₂O₅": {"without the inhibitor": {"r²SCAN+rVV10": [0.0, 0.0, 0.0], "rev-vdW-DF2": [0.0, 0.0, 0.0], "optB88-vdW": [0.0, 0.0, 0.0], "spread": [0.0, 0.0, 0.0]}}, "at_250_C": {"the inhibitor": "By r²SCAN+rVV10, on W(110) the inhibitor stays unless it decomposes, and on Ta₂O₅ it doesn't stay. On W(110) H₂O removes a better-held molecule of the layer in about 10^1 s (C₅H₄N* + H₂O → pyridine + OH*, +0.4 eV), which may only thin it, as it's crowded. What that leaves can differ from the calculated gap. On W(110) no rate is given for the layer's loss by heat.", "without the inhibitor": "By r²SCAN+rVV10, on W(110) the precursor binds by 4.0 eV and stays, and is assumed to be taken up at every collision, which is an upper limit, as any barrier on its way in is left out. On Ta₂O₅ the precursor is taken up by reacting (O–H* + Hf(NMe₂)₄ → O–Hf(NMe₂)₃* + HNMe₂), at about 10^4 s⁻¹. On Ta₂O₅ DFT didn't search for a barrier on the way to that path's start, so the rate may be too high. Its calculated uptake is within tenfold on the two by all 3 methods. It's over 1 s⁻¹ on both by all 3 methods."}}}